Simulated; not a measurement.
{"step": "HCOO* → HCO* + O*", "face": "Mo(321)", "about": "Part of a network of reactions for the thermal atomic layer deposition of Mo on itself. The slab was cut from the crystal at rev-vdW-DF2's lattice (a = 3.149 Å), and is 8.2 Å thick, with its lowest 45% of atoms held. It has narrow (110) terraces, between close-packed steps. In rev-vdW-DF2's tests of this slab with Cl, CO and an adatom, a finer k-mesh than the energies' moved an energy of adsorption by up to 0.02 eV (0.9%), a wider cell (where the site was the same) by 0.010 eV (0.5%), and more held layers by 0.007 eV (0.4%), where the percentages are of those energies' mean size.", "method": "Plane-wave PAW DFT in our DFT code. rev-vdW-DF2 made the structures and vibrations, from starts that learned potentials proposed, and r²SCAN+rVV10, optB88-vdW and RPBE are single points on those structures. optB88-vdW is close kin to rev-vdW-DF2, so their agreement shows little, and RPBE has no dispersion, so it binds large fragments too weakly. A star marks what is adsorbed. Each fragment is alone in its cell on a clean face, where a film that grows is crowded and rough. Energies are electronic, with no zero-point energy unless they say so. The slab is Mo66, with its lowest 30 atoms held, in a cell of 1.11 nm² by 22.5 Å, with a dipole correction. Its k-mesh is 2×2 shifted for structures and 3×3 for energies, which are extrapolated from a Gaussian smearing of 0.2 eV. Each energy had a search for lower electronic states. rev-vdW-DF2's also tested for a magnet, and the other methods have spin only where it found one. Wavenumbers are with the slab held still, so by the reduced mass the stretch of a bond to one of its atoms is too low, by up to about half where that atom is much the lighter. Reactants and products are each at their lowest found, and apart, from runs that aren't among those timed here. Atoms count as bonded within 1.22 times the sum of their covalent radii plus 0.1 Å, and hollows of different stacking aren't told apart.", "search": "The learned potential PET-MAD began 18 scans and 40 guesses with the bonds half made, and refined the lowest, which it also tried at 24 other places. Another learned potential climbed from 32 copies of the lowest tops. DFT tried 4 of the lowest paths, and a lower one may exist. Moves between sites and conformers are taken to be faster than the step. One calculator jumped between all these structures, which is the likely cause of any warning on its trajectory's energy.", "known_errors": ["Against 15 barriers of small molecules on Ru, Rh, Ir and NiAl, derived from measurements (three are those of functionals that match molecular beams, one of them RPBE), the mean absolute error was 0.41 eV (46% of the mean size) in rev-vdW-DF2, 0.50 (55%) in r²SCAN+rVV10, 0.35 (39%) in optB88-vdW and 0.16 (18%) in RPBE. On average rev-vdW-DF2 put the 7 from the gas 0.56 eV (77%) too low, the 5 splittings on the surface 0.29 eV (31%) too low and the 3 recombinations 0.28 eV (22%) too high. In rev-vdW-DF2, 29 differences between them of over 0.2 eV (0.87 on average) were 58% off, and 86% had the right sign. So rev-vdW-DF2 missed our pass mark (0.2 eV and 25%, with differences under 50% off and 85% right in sign). RPBE met it. Trends between faces are barely tested. No measured case had a halogen, a precursor or a large ligand, or was on Mo or a silicide.", "A random 162 steps were searched again on PET-MAD alone, about three times as hard and from another seed. In rev-vdW-DF2 its top was over 0.1 eV lower (about 14% of a typical barrier) in 24, and that much higher in 11. Only 10 of the lower ones were converged saddles that lead to the products, and those were at most 0.5 eV lower.", "As a test of the program alone, VASP made r²SCAN+rVV10 single points on the same structures for 1099 steps of smaller fragments without spin. Its barriers differed from our DFT code's by a mean 0.004 eV (0.6% of their mean size), and by at most 0.03."], "outcome": "The top is a saddle that was converged on DFT's forces, with a negative curvature along its mode. DFT relaxations from its two sides gave the structures before and after it. Those could stop at 0.05 eV/Å, so either may be a shelf and no true minimum.", "top_above_the_reactants_eV": {"rev-vdW-DF2": 0.37, "r²SCAN+rVV10": 0.39, "optB88-vdW": 0.42, "RPBE": 0.86, "range": "0.49 eV, 96% of their mean size (0.05 eV without RPBE)"}, "reaction_energy_eV": {"rev-vdW-DF2": -1.2, "r²SCAN+rVV10": -1.34, "optB88-vdW": -1.14, "RPBE": -0.81, "range": "0.53 eV, 47% of their mean size (0.20 eV without RPBE)", "signs": "agree"}, "rates": {"about": "By transition-state theory, at kT/h over the highest in free energy of the top and the two sides, with no tunnelling, diffusion or count of equivalent paths. Where two fragments meet, a constant is per site, and is to be multiplied by both coverages. The adsorbate's atoms vibrate harmonically on a rigid slab, with imaginary modes and those under 50 cm⁻¹ raised to that, which understates the entropy of what is loosely bound.", "°C": [200, 300, 400], "forward": {"rev-vdW-DF2_zero_point_change_to_the_top_eV": -0.09, "rev-vdW-DF2_prefactor_over_the_top_at_300_°C_per_s": "1.6e+12", "log10_rate_constant_per_s": {"rev-vdW-DF2": [9.1, 9.7, 10.1], "r²SCAN+rVV10": [8.9, 9.5, 10.0], "optB88-vdW": [8.7, 9.3, 9.8], "RPBE": [3.9, 5.4, 6.4], "range": [5.2, 4.3, 3.7], "range_without_RPBE": [0.4, 0.4, 0.3]}}, "backward": {"rev-vdW-DF2_zero_point_change_to_the_top_eV": 0.02, "rev-vdW-DF2_prefactor_over_the_top_at_300_°C_per_s": "8.6e+12", "log10_rate_constant_per_s": {"rev-vdW-DF2": [-4.0, -1.0, 1.0], "r²SCAN+rVV10": [-5.7, -2.4, -0.2], "optB88-vdW": [-3.8, -0.9, 1.2], "RPBE": [-5.1, -1.9, 0.3], "range": [1.9, 1.5, 1.4], "range_without_RPBE": [1.9, 1.5, 1.4]}}}, "in_rev-vdW-DF2": {"apart": {"HCOO*": "O to 1 Mo (×2)", "HCO*": "C to 3 Mo; O to 2 Mo", "O*": "O to 3 Mo"}, "along_the_path": {"before": {"eV_against_the_top_on_the_structures_mesh": -0.16, "parting_O1–C2_Å": 1.44, "bonded": "O to 3 Mo; C to 1 Mo; O to 2 Mo"}, "top": {"eV_against_the_top_on_the_structures_mesh": 0.0, "parting_O1–C2_Å": 1.73, "bonded": "O to 3 Mo; C to 2 Mo; O to 2 Mo"}, "after": {"eV_against_the_top_on_the_structures_mesh": -0.81, "parting_O1–C2_Å": 3.25, "bonded": "O to 3 Mo; C to 2 Mo; O to 1 Mo"}}, "at_the_top": {"bonds_to_the_slab_Å": {"O1–Mo(s)": [2.09, 2.13, 2.17], "C2–Mo(s)": [2.15, 2.66], "O4–Mo(s)": [2.08, 2.54]}, "own_bonds_Å": {"O1–C2": 1.73, "C2–H3": 1.1, "C2–O4": 1.33}, "bader_charge_e": -1.53, "bader_charges_e": {"O1": -1.03, "C2": 0.53, "H3": 0.07, "O4": -1.11}, "work_function_eV": {"clean": 4.45, "with_it": 4.47}, "d_band_centre_of_the_bonded_atoms_when_clean_eV": -0.19, "largest_move_of_a_slab_atom_Å": 0.17, "wavenumbers_cm-1": "337i 105 256 294 332 388 442 535 1005 1112 1194 2941", "structure_Å": "O1 0.00 0.00 0.33; C2 -1.32 -0.70 1.20; H3 -1.32 0.05 2.01; O4 -1.11 -1.96 1.59; Mo(s) -1.05 -0.67 -1.45; Mo(s) 1.87 -0.19 -0.66; Mo(s) -0.06 1.82 -0.69; Mo(s) -3.03 -1.33 0.06; Mo(s) -0.96 -3.35 0.06"}}, "run_times": ["a search for a fragment's poses with the learned potential PET-MAD (70 atoms): 503 s on 16 vCPUs (AMD EPYC).", "a search for a step's saddles with the learned potential PET-MAD (70 atoms): 316 s on 16 vCPUs (Intel Xeon).", "rev-vdW-DF2 search for a saddle and its ends in our DFT code, with the learned potential PET-MAD choosing the steps, 2 runs (70 atoms): 273 to 1,873 s each on 16 vCPUs (AMD EPYC, Intel Xeon).", "rev-vdW-DF2 relaxation of a slab in our DFT code (66 atoms): 29 s on 16 vCPUs (AMD EPYC).", "rev-vdW-DF2 single point on a slab in our DFT code, with a search for lower electronic states, 3 runs (66 to 70 atoms): 15 to 1,112 s each on 16 vCPUs (AMD EPYC, Intel Xeon).", "r²SCAN+rVV10 single point on a slab in our DFT code, with a search for lower electronic states, 2 runs (66 to 70 atoms): 109 to 181 s each on 16 vCPUs (AMD EPYC).", "optB88-vdW single point on a slab in our DFT code, with a search for lower electronic states, 2 runs (66 to 70 atoms): 31 to 67 s each on 16 vCPUs (AMD EPYC, Intel Xeon).", "RPBE single point on a slab in our DFT code, with a search for lower electronic states, 2 runs (66 to 70 atoms): 29 to 35 s each on 16 vCPUs (AMD EPYC).", "searches for saddles and their ends with a learned potential, and not DFT (70 atoms): 16 s on one shared H100.", "rev-vdW-DF2 force constants of an adsorbate by finite differences in our DFT code (70 atoms): 944 s on 16 vCPUs (Intel Xeon)."]}